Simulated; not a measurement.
{"property": "formation energy and charge levels of a defect in a 2D semiconductor or insulator", "host": "monolayer HfS₂ (1T)", "formula": "HfS2", "defect": "Pt on a site of S", "symbol": "Pt_S", "series": ["Atoms on a site of S, in monolayer HfS₂, with what is put in changing", "Monolayers with Pt on the site of an anion, with the host changing"], "method": "Plane-wave PAW DFT in our DFT code, on a free-standing monolayer that repeats only in its plane, with no symmetry and no vibrations. r²SCAN+rVV10 made 67 rough relaxations in a cell of 36 sites at one k-point, from different sites, remade bonds, random moves and net spins, and from the lowest neutral shapes among 120 relaxations in the learned potential PET-MAD and in another. r²SCAN+rVV10 relaxed the lowest few at each charge in the main cell of 108 sites at Γ, and HSE06, which has no dispersion here, relaxed the lowest few of those, and each charge's shape at the next. r²SCAN+rVV10 also tried HSE06's lowest. rev-vdW-DF2 relaxed only r²SCAN+rVV10's lowest, or failing that HSE06's. Each of these three functionals has its own lattice, which is held. Forces were brought under 0.025 eV/Å. The charges from −2 to +2 were tried. The screened hybrid is a single point on HSE06's structure. It is r²SCAN with a share of exact exchange that follows the sheet's calculated screening, from 10% at short range to 100% at long range. Spin–orbit coupling is only in the values that name it, which are single points with any moment along the normal. Each listed charge's lowest state in the main cell was tested by our DFT code's search for lower electronic states. A charged cell is corrected to a lone defect by our own form of the dielectric-slab correction (after Komsa and others, Phys. Rev. X 4, 031044), with r²SCAN+rVV10's static polarisabilities and the far atoms' potentials.", "lab_check_and_known_error": "This kind missed its lab check for levels, sites and ionisation energies, and passed it for the type of doping. The levels were measured by tunnelling in Mo and W dichalcogenides on substrates, while these sheets are free, and are themselves uncertain by 0.1 to 0.35 eV. With spin–orbit shifts added, HSE06's one-electron levels missed 21 measured depths by 0.30 eV on average (14% of the gap, against a mark of 10%), mostly by being shallower, and ordered 87% of clearly different pairs rightly. Its charge transition levels missed 12 by 0.29 eV (15%), the screened hybrid's by 0.27 (14%), and both ordered only 55% rightly. HSE06 had the measured type of doping in 24 of 26 cases, and the site, shape or spin in 10 of 14, some of them measured on thicker crystals, and two hosts' ionisation energies missed by 3% on average. Before doubtful measurements were set aside those were 25 of 29, 10 of 15 and, for three hosts, 6%. No formation energy was checked against a measurement. In r²SCAN+rVV10, and mostly in Mo and W dichalcogenides, a cell about twice as large moved formation energies and levels by 0.02 eV on average (under 1% of the mean energy or gap), though a shallow carrier's can move by 0.2. In that functional VASP repeated 49 formation energies to 0.02 eV on average (0.7% of their mean size), and 99 levels to under 0.01 eV (0.3% of the gap). In 59 cases from across this kind, a search with three times the starts found an HSE06 state that was over 0.1 eV lower (4% of a typical gap) at 10 of 195 charges, by up to 0.85 eV, though at none in a Mo or W dichalcogenide.", "definitions": "A defect counts as named while its guests stay near their sites and no other atom leaves its own by most of a bond. Other defects of the same atoms, such as swaps, weren't searched in full. Charge transition levels are thermodynamic, between the lowest shapes and spins found at each charge, and include the weakly screened energy of charging a sheet in vacuum. Of the band gaps, only the screened hybrid's and G₀W₀'s have that energy too, so a level just beyond another method's edge (a negative depth) can be inside a free sheet's gap. The screened hybrid's depths can be a few tenths of an eV too large, as its gap is mostly wider than G₀W₀'s and lacks spin–orbit coupling. A substrate or a dielectric would narrow the gap, and make donors and acceptors shallower. A carrier spreads over the cell if its mean weight on the outer half of the atoms is over 60% of that on all. A charge that is only such a carrier isn't counted, and a method that doesn't hold a charge has no value for its levels. A defect that is positive at mid-gap acts as a donor, and one that is negative as an acceptor, while a neutral one may still be a deep trap. There two charges are given where a level lies within 0.1 eV, and a neutral defect's spread carrier counts as given up. The screening length is 2π times the in-plane polarisability. One-electron levels are Kohn–Sham eigenvalues above that method's valence band, aligned by the far atoms with no charge correction. They're among the ten bands on either side of the last filled one, less those that spread over the cell. Without spin or spin–orbit coupling each holds two electrons. HSE06's solid reservoirs have r²SCAN+rVV10's cells, which are scaled to its own minimum unless they hold layers, chains or molecules. In a limit that is rich in one of the host's elements, the monolayer sets the other's, and no further compound is considered. A method in which the monolayer is unstable against its elements has no such limits. Heights count from the bent sheet, and nearest atoms are in Å from the defect's middle, with z along the normal. Moments are Hirshfeld's. A small v is a vacancy.", "notes": ["HSE06 suits metals poorly, so its formation energies that rest on metallic Pt are less sure, though the levels don't rest on that. In HSE06, r²SCAN+rVV10 and rev-vdW-DF2 that metal has a cohesion of about 4.9, 6.1 and 5.9 eV an atom.", "Pt_S(+2) fits the model of its charge poorly, so its correction is less sure.", "In HSE06 the level to the charge +1 lies well inside the valence band, and isn't listed.", "At the charge -1, r²SCAN+rVV10 didn't hold a further electron at the defect.", "At the charge -2, r²SCAN+rVV10 didn't hold a further electron at the defect."], "host_values": {"lattice_constants_Å": {"HSE06": [3.649], "r²SCAN+rVV10": [3.633], "rev-vdW-DF2": [3.629]}, "bonds_in_HSE06_Å": {"Hf–S": [2.55]}, "band_gap_eV": {"HSE06": 2.18, "screened hybrid": 3.05, "r²SCAN+rVV10": 1.63, "rev-vdW-DF2": 1.22, "r²SCAN+rVV10 with spin–orbit coupling": 1.56, "G₀W₀ from r²SCAN, on HSE06's structure": 3.04}, "valence_band_from_the_vacuum_eV": {"HSE06": -7.06, "screened hybrid": -7.5, "r²SCAN+rVV10": -6.71, "rev-vdW-DF2": -6.52, "r²SCAN+rVV10 with spin–orbit coupling": -6.64}, "static_screening_length_in_r²SCAN+rVV10_Å": 101.8, "carriers_trapped_by_the_perfect_sheet": {"about": "In the same cells and methods, the sheet with no defect was searched for a pair of holes or of electrons that traps itself, from joined atoms and broken bonds, and in HSE06 for a single carrier, from a few distortions. A positive depth means that they are lower trapped than in the band, and a negative one that the state is metastable. No barrier to trapping was calculated, and none of this was checked against a measurement.", "states": [{"carriers": "two holes", "structure_in_HSE06": "Of the host's atoms, these have drawn together: S–S from 3.65 to 2.09 Å. Of the host's atoms, these have drawn apart: Hf–S from 2.55 to 3.66 Å (×2). The sheet bends by 0.2 Å across the cell.", "transition": "(+2/0)", "above_the_valence_band_eV": {"HSE06": -0.27, "screened hybrid": 0.06, "r²SCAN+rVV10": -0.7}}]}, "formation_energy_eV_per_formula_unit": {"HSE06": -5.32, "r²SCAN+rVV10": -5.21, "rev-vdW-DF2": -4.72}}, "formation_energy_when_neutral_eV": {"from fcc Pt and α-S": {"HSE06": 2.23, "r²SCAN+rVV10": 2.54, "rev-vdW-DF2": 2.2}, "on the two limits": "They are lower bounds, since a guest's own compounds with the host's elements may form first, which can raise them by several eV.", "Hf-rich, with Pt from fcc Pt": {"HSE06": -0.43, "r²SCAN+rVV10": -0.06, "rev-vdW-DF2": -0.16}, "S-rich, with Pt from fcc Pt": {"HSE06": 2.23, "r²SCAN+rVV10": 2.54, "rev-vdW-DF2": 2.2}}, "charge_with_the_Fermi_level_at_mid_gap": {"HSE06": "0", "screened hybrid": "0", "r²SCAN+rVV10": "0", "rev-vdW-DF2": "0"}, "charges_stable_within_the_gap": {"HSE06": [2, 0], "screened hybrid": [2, 0]}, "charge_transition_levels": [{"transition": "(+2/0)", "caution": "Some of these results are doubtful; see the notes after them.", "from_the_vacuum_eV": {"HSE06": -6.87, "screened hybrid": -7.0, "r²SCAN+rVV10": -6.99, "rev-vdW-DF2": -6.96, "r²SCAN+rVV10 with spin–orbit coupling": -6.96}, "above_the_valence_band_eV": {"HSE06": 0.19, "screened hybrid": 0.5, "r²SCAN+rVV10": -0.28, "rev-vdW-DF2": -0.44, "r²SCAN+rVV10 with spin–orbit coupling": -0.32}, "below_the_conduction_band_eV": {"HSE06": 1.99, "screened hybrid": 2.56, "r²SCAN+rVV10": 1.91, "rev-vdW-DF2": 1.66, "r²SCAN+rVV10 with spin–orbit coupling": 1.88}, "notes_on_the_results": {"caution": ["At the charge +2 the same atoms were 0.4 eV lower as another defect, in r²SCAN+rVV10's rough search, which isn't counted. In HSE06 and the screened hybrid the two carriers come together (negative U), as no stable state was found at the charge +1."]}}], "agreement_of_the_methods": "HSE06, r²SCAN+rVV10 and rev-vdW-DF2 agree on the sign of the formation energy from the elements, and span 0.34 eV, or 13% of the largest. HSE06, screened hybrid, r²SCAN+rVV10 and rev-vdW-DF2 agree on its charge at mid-gap. From the vacuum, the 4 functionals' (+2/0) levels span 0.13 eV, or 6% of HSE06's gap.", "states": [{"charge": 2, "method": "HSE06", "net_spin_μB": 0, "structure": "One S lies 0.28 Å outwards and 1.27 Å sideways from a site of S, with 1 Pt at 2.40 Å and 2 Hf at 2.46 and 2.69 Å. From it, that site's other neighbours are 1 Hf at 3.97 Å. One S lies 0.28 Å outwards and 1.29 Å sideways from a site of S, with 1 Pt at 2.40 Å and 2 Hf at 2.46 and 2.69 Å. From it, that site's other neighbours are 1 Hf at 3.99 Å. One Pt lies 0.18 Å outwards and 0.26 Å sideways from a site of S, with 2 S at 2.40 Å and 3 Hf at 2.67 and 2.88 (×2) Å. The sheet bends by 0.4 Å across the cell.", "Bader_charges_e": ["S -0.90", "S -0.90", "Pt -0.39"], "one_electron_levels_in_the_gap_eV": {"HSE06": [], "r²SCAN+rVV10 with spin–orbit coupling": []}, "charge_correction_eV": 1.88, "nearest_atoms": ["S 2.40 -0.09 1.52", "S -2.39 -0.10 1.52", "Pt 0.00 -0.11 1.35", "Hf -1.80 1.21 -0.48", "Hf 1.79 1.21 -0.49", "Hf 3.48 -2.04 0.01", "Hf -3.49 -2.04 0.01", "Hf 0.00 -2.10 -0.42", "Hf 5.70 1.34 -0.17", "Hf -5.71 1.34 -0.17", "S -1.65 -3.22 1.22", "S 1.65 -3.22 1.22", "S -5.38 -0.88 -1.25", "S 5.37 -0.88 -1.25", "S 1.75 3.23 1.10", "S -1.76 3.24 1.10", "S -1.88 -1.01 -1.74", "S 1.87 -1.02 -1.74", "S -7.19 0.22 1.51", "S 7.19 0.22 1.51", "S -5.33 -3.01 1.47", "S -5.41 3.27 1.35", "S 5.32 -3.02 1.47", "S 5.40 3.28 1.35", "S -3.77 2.19 -1.57", "S 3.77 2.19 -1.57", "S 0.00 2.27 -1.84"], "next_states_found": [{"higher_by_eV": {"HSE06": 0.2}, "net_spin_μB": 0, "structure": "One Pt lies 1.14 Å from the sheet's middle plane, with 3 S at 2.36 and 2.48 (×2) Å and 3 Hf at 2.67 (×2) and 2.80 Å. A site of S is empty, and around it Hf–Hf is 4.08 (×2) and 4.43 Å, against 3.65 Å in the perfect sheet."}]}, {"charge": 0, "method": "HSE06", "net_spin_μB": 0, "structure": "One Pt lies 0.13 Å outwards from a site of S, with 3 Hf at 2.64 Å.", "Bader_charges_e": ["Pt -0.97"], "one_electron_levels_in_the_gap_eV": {"HSE06": [], "r²SCAN+rVV10 with spin–orbit coupling": []}, "nearest_atoms": ["Pt 0.00 0.00 1.47", "Hf 0.00 -2.08 -0.14", "Hf -1.81 1.04 -0.14", "Hf 1.80 1.04 -0.14", "S -1.80 3.12 1.36", "S 3.60 0.00 1.36", "S 1.80 3.12 1.36", "S 1.80 -3.12 1.36", "S -1.81 -3.12 1.36", "S -3.61 0.00 1.36", "S 0.00 2.13 -1.56", "S -1.85 -1.07 -1.56", "S 1.85 -1.07 -1.56"], "next_states_found": [{"higher_by_eV": {"HSE06": 3.07}, "net_spin_μB": 0, "structure": "One S lies 0.30 Å outwards and 1.26 Å sideways from a site of S, with 1 Pt at 2.41 Å and 2 Hf at 2.47 and 2.69 Å. From it, that site's other neighbours are 1 Hf at 4.00 Å. One S lies 0.30 Å outwards and 1.29 Å sideways from a site of S, with 1 Pt at 2.40 Å and 2 Hf at 2.47 and 2.69 Å. From it, that site's other neighbours are 1 Hf at 4.02 Å. One Pt lies 0.18 Å outwards and 0.24 Å sideways from a site of S, with 2 S at 2.41 Å and 3 Hf at 2.65 and 2.87 (×2) Å. The sheet bends by 0.3 Å across the cell."}]}], "run_times": ["r²SCAN+rVV10 single point in our DFT code (36 atoms): 14 s on 4 vCPUs (AMD EPYC).", "r²SCAN+rVV10 rough relaxations of the search, up to eight in turn, in our DFT code, 17 runs (36 atoms): 29 to 586 s each on 4 vCPUs (AMD EPYC 9755).", "relaxations with a learned potential, and not DFT (36 atoms): 3 s on one shared H100.", "relaxations with the learned potential PET-MAD, and not DFT (36 atoms): 83 s on 16 vCPUs (AMD EPYC).", "r²SCAN+rVV10 single point in our DFT code, 4 runs (108 atoms): 45 to 100 s each on 16 vCPUs (AMD EPYC, Intel Xeon 6975P-C).", "r²SCAN+rVV10 relaxation in our DFT code, 8 runs (108 atoms): 192 to 547 s each on 16 vCPUs (AMD EPYC 9755, Intel Xeon 6975P-C).", "HSE06 single point in our DFT code (108 atoms): 17 s on one H200.", "HSE06 relaxation in our DFT code, 6 runs (108 atoms): 13 to 27 s each on one H100.", "HSE06 search for a lower electronic state in our DFT code, 2 runs (108 atoms): 48 to 53 s each on one H100.", "r²SCAN+rVV10 search for a lower electronic state in our DFT code, 2 runs (108 atoms): 498 to 565 s each on 16 vCPUs (AMD EPYC 9755, Intel Xeon 6975P-C).", "screened hybrid single point in our DFT code (108 atoms): 819 s on 16 vCPUs (AMD EPYC).", "screened hybrid single point with a search for a lower electronic state in our DFT code, 2 runs (108 atoms): 79 to 87 s each on one H100.", "rev-vdW-DF2 single point in our DFT code (108 atoms): 30 s on 16 vCPUs (AMD EPYC).", "rev-vdW-DF2 relaxation with a search for a lower electronic state in our DFT code, 2 runs (108 atoms): 129 to 220 s each on 16 vCPUs (AMD EPYC 9755, Intel Xeon Platinum 8259CL).", "r²SCAN+rVV10 spin–orbit single point in our DFT code (108 atoms): 107 s on 32 vCPUs (AMD EPYC).", "r²SCAN+rVV10 spin–orbit single point with a search for a lower electronic state in our DFT code, 2 runs (108 atoms): 28 to 34 s each on one H100."]}